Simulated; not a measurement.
{"formula": "Au4Sb", "space_group": "Imma", "property": "plasma frequency and Fermi velocity", "method": {"name": "r²SCAN", "program": "The DFT code and BoltzTraP2 26.3.1", "known_error": "In our tests on 28 metals, its plasma frequencies missed the measured ones by 13% in the median and were mostly too high, most of all in the magnets Fe and FeSn, at 1.7 and 2.6 times the measured."}, "notes": ["BoltzTraP2 interpolated the bands from 3480 irreducible k-points. The sums over the Fermi surface are at 300 K, without spin–orbit coupling. The plasma frequency is Drude's, unscreened. All electrons are taken to have one mean free path λ, which isn't calculated. Correlations that make electrons heavier are left out.", "The remaining notes are on the crystal's structure and ground state.", "Another structure of this formula, one from Alexandria in space group I4/m, lies 27 meV per atom below the crystal."], "structure": {"cell": {"a": 4.686, "b": 5.778, "c": 14.335}, "sites": [["Au", "4a", 0, 0, 0], ["Au", "4e", 0, 0.25, 0.3758], ["Au", "8h", 0, 0.0004, 0.8045], ["Sb", "4e", 0, 0.25, 0.5877]], "relaxed_in": "r²SCAN", "starting_structure": "a calculated one from the Alexandria database"}, "values": {"plasma_frequency_eV": 5.31, "rms_fermi_velocity_1e5_m_per_s": 8.38, "resistivity_times_mean_free_path_1e-16_ohm_m2": 15.6, "lowest_plasma_frequency_eV": 4.19, "highest_plasma_frequency_eV": 5.9, "resistivity_times_mean_free_path_along_best_axis_1e-16_ohm_m2": 12.8, "resistivity_times_mean_free_path_along_worst_axis_1e-16_ohm_m2": 25.5}, "ground_state": {"method": "r²SCAN", "program": "dft", "energy_above_hull_meV_per_atom": 136, "magnetic_order": "none"}, "notes_on_the_results": {"notes": ["The plasma frequency is 5.90 eV along a, 5.67 along b and 4.19 along c, with a root mean square of 5.31. On their own k-mesh, these sums have 0.30 states per eV and atom at the Fermi level.", "The resistivity times λ is 12.8 × 10⁻¹⁶ Ω m² along a, 13.3 along b and 25.5 along c, with a harmonic mean of 15.6."]}, "run_times": {"this_property": ["r²SCAN single point with band energies, 13 runs (10 atoms, 240 k-points): from 13 s (bands at 320 k-points) to 52 s (bands at 870 k-points) on 16 vCPUs, summing to 7.1 min.", "BoltzTraP2, band interpolation and Boltzmann transport, 4 runs (10 atoms): from 9 s (6 bands, 454 irreducible k-points) to 15 s (6 bands, 1,268 irreducible k-points) on 4 vCPUs, summing to 44 s.", "BoltzTraP2, band interpolation and Boltzmann transport (10 atoms, 6 bands, 3,480 irreducible k-points): 60 s on 32 vCPUs (AMD EPYC).", "Together these used 2.5 vCPU-hours."]}}